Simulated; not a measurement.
{"formula": "CaYAgTe2S", "space_group": "Cmcm", "property": "relaxed structure and formation energy", "method": {"name": "r²SCAN+rVV10", "program": "dft"}, "notes": ["A learned potential took the relaxation's first steps, and DFT finished it. No distortion of lower symmetry was looked for, except any that an order of spins or orbitals brings, so the crystal may be unstable against one.", "The values with spin–orbit coupling rest on a further run, with no atom moved. All the others leave it out.", "The hull is built from a list of measured and predicted phases of these elements, in the same method. Most of those were relaxed by a learned potential and then loosely by DFT, which in a few left the potential's cell as it was.", "In our tests the cohesive energies of 22 transition metals missed by 0.4 eV per atom on average, and a compound carries its elements' errors in proportion.", "Our list of phases has no other structure of this formula, so none was compared.", "r²SCAN+rVV10 puts Cu's and Ag's filled d levels too high, so such a compound's gap is typically 0.6 to 1.1 eV too narrow, and can close.", "With spin–orbit coupling a gap in r²SCAN+rVV10 is usually too narrow, so it needn't be nearer the real one than the gap without."], "structure": {"cell": {"a": 4.258, "b": 14.173, "c": 10.429}, "sites": [["Ag", "4c", 0, 0.4839, 0.25], ["Ca", "4c", 0, 0.7264, 0.25], ["Y", "4a", 0, 0, 0], ["Te", "8f", 0, 0.3492, 0.0592], ["S", "4c", 0, 0.0843, 0.25]], "relaxed_in": "r²SCAN+rVV10", "before_relaxation": {"source": "a calculated one from the Open Quantum Materials Database", "space_group": "Cmcm", "cell": {"a": 4.278, "b": 14.276, "c": 10.509}, "sites": [["Ag", "4c", 0, 0.4835, 0.25], ["Ca", "4c", 0, 0.7257, 0.25], ["Y", "4a", 0, 0, 0], ["Te", "8f", 0, 0.3485, 0.0593], ["S", "4c", 0, 0.0852, 0.25]]}}, "values": {"formation_energy_eV_per_atom": -1.478, "energy_above_hull_meV_per_atom": 92, "cohesive_energy_eV_per_atom": 4.45, "band_gap_eV": 1.11, "gap_is_direct": false, "least_direct_gap_eV": 1.43, "density_g_per_cm3": 5.53, "volume_Å3_per_atom": 26.23, "magnetic_order": "none", "formation_energy_with_spin_orbit_eV_per_atom": -1.473, "band_gap_with_spin_orbit_eV": 0.94, "least_direct_gap_with_spin_orbit_eV": 1.26, "dimensions_of_bonding": 3, "is_polar": false, "nearest_neighbours_Å": {"Ag–S": 2.56, "Ag–Te": 2.76, "Y–S": 2.87, "Ca–S": 2.93}, "neighbours": {"Ag": "2 S at 2.56 Å, 2 Te at 2.76 Å and 4 Y at 3.37 Å [AgS₂Te₂ tetrahedron, angles 92 to 113°]", "Ca": "2 S at 2.93 Å (93° apart) and 6 Te (4 at 3.39 and 2 at 3.40 Å)", "Y": "2 S at 2.87 Å, 4 Te at 3.08 Å and 4 Ag at 3.37 Å [YS₂Te₄ octahedron, angles 84 to 96°]", "Te": "1 Ag at 2.76 Å, 2 Y at 3.08 Å and 3 Ca (2 at 3.39 and 1 at 3.40 Å)", "S": "2 Ag at 2.56 Å (112° apart), 2 Y at 2.87 Å and 2 Ca at 2.93 Å"}, "shortest_distances_of_other_pairs_Å": {"Ag–Ca": 3.44}, "lowest_mixture_of_other_formulas": [{"formula": "CaTe", "space_group": "Fm-3m", "share_of_atoms": 0.333, "formation_energy_eV_per_atom": -1.927, "structure_is_from": "the Materials Project"}, {"formula": "Y2S3", "space_group": "Pnma", "share_of_atoms": 0.278, "formation_energy_eV_per_atom": -2.427, "structure_is_from": "the Materials Project"}, {"formula": "Ag2Te", "space_group": "P2_1/c", "share_of_atoms": 0.25, "formation_energy_eV_per_atom": -0.081, "structure_is_from": "the Materials Project"}, {"formula": "Y2Te3", "space_group": "Fddd", "share_of_atoms": 0.139, "formation_energy_eV_per_atom": -1.685, "structure_is_from": "the Materials Project"}], "energy_above_that_mixture_meV_per_atom": 92}, "notes_on_the_results": {"notes": ["Through its 2 Te and 2 S, Ag shares edges with 3 Ca and 4 Y, and corners with 2 Ag (Ag–S–Ag 112°) and 4 Ca. Through its 6 Te and 2 S, Ca shares faces with 2 Ca, edges with 3 Ag, 4 Ca and 6 Y, and corners with 4 Ag and 4 Y. Through its 4 Te and 2 S, Y shares edges with 4 Ag, 6 Ca and 2 Y, and corners with 4 Ca and 2 Y (Y–S–Y 131°).", "The formation energy is relative to fcc Ag, fcc Ca, hcp Y (ferromagnetic in r²SCAN+rVV10, unlike the real metal; the moments lower that metal by about 40 meV per Y atom), trigonal Te and orthorhombic S₈.", "The Y₂S₃ in the mixture lies 10 meV per atom below a measured form, which is in space group P2_1/m (COD 4030479).", "No moments survive from a start with parallel spins.", "The band gap is indirect, from Γ to the zone-boundary point k = (0, 1, 0). The least direct gap lies at Γ. Here k is in the reciprocal axes of the conventional cell."], "on_the_method": {"known_error": "On compounds with a large volume per atom in our tests, it missed measured formation enthalpies by 0.06 eV per atom and volumes by 1.7% on average. Its competing phases and elements may have used any of our builds. Put on one zero, their energies agreed within 0.13 meV per atom in nine of ten, but about one magnetic run in fifty ended in another state."}}, "run_times": {"relaxation_and_ground_state": ["The learned potential PET-MAD, first guess at the structure, which DFT may not use (12 atoms): 13 s on 4 vCPUs (Intel Xeon).", "r²SCAN+rVV10 single point, 3 runs (12 atoms): from 6 s (24 k-points) to 17 s (144 k-points) on 4 vCPUs (AMD EPYC), summing to 35 s.", "r²SCAN+rVV10 relaxation (12 atoms, 48 k-points, 6 steps): 13 s on 16 vCPUs (AMD EPYC).", "r²SCAN+rVV10 single point with band energies (12 atoms, 48 k-points, bands at 52 k-points): 6 s on 16 vCPUs (AMD EPYC).", "r²SCAN+rVV10 single point with band energies (12 atoms, 48 k-points, bands at 13 k-points): 10 s on 4 vCPUs (AMD EPYC).", "r²SCAN+rVV10+SOC single point with band energies, 2 runs (12 atoms, 24 k-points): 14 s (with a search for the band edges over many further k-points) and 16 s (bands at 9 k-points) on 16 vCPUs (Intel Xeon).", "Together these used 17 vCPU-minutes."]}}